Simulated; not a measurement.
{"formula": "Mg2RhIn2", "space_group": "I4_1/amd", "property": "Bader charges", "method": {"name": "r²SCAN, with Bader's analysis of the density", "program": "our DFT code", "known_error": "In our tests on over 100 crystals, our DFT code's and VASP's mean charges of an element differed by 0.01 e in the median, and by about 0.3 e at most, in perchlorates, where our DFT code's match a calculation with all the electrons."}, "notes": ["A Bader charge is not an oxidation state: in a salt it's usually smaller, and in an alloy it also counts how the atoms share the space.", "Our own script averages the atoms' charges, and gives any maximum of the density on a bond between two like atoms of a non-metal or metalloid to those atoms.", "Electrons between the atoms, as in an electride, count as an atom's unless the density has a maximum there."], "structure": {"origin_choice": 2, "cell": {"a": 4.534, "c": 20.536}, "sites": [["Mg", "8e", 0, 0.25, 0.1934], ["Rh", "4a", 0, 0.75, 0.125], ["In", "8e", 0, 0.25, 0.0511]], "relaxed_in": "r²SCAN", "starting_structure": "a calculated one from the Alexandria database"}, "values": {"mean_charges_e": {"Mg": 1.45, "Rh": -1.81, "In": -0.55}, "mean_basin_volumes_Å3": {"Mg": 7.8, "Rh": 29.0, "In": 30.5}}, "ground_state": {"method": "r²SCAN", "program": "our DFT code", "energy_above_hull_meV_per_atom": 91, "magnetic_order": "none"}, "run_times": {"this_property": ["Our DFT code, r²SCAN single point with Bader charges (10 atoms, 512 k-points): 38 s on 4 vCPUs (Intel Xeon)."]}}